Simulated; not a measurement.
{"formula": "Ag2ZnGeTe4", "space_group": "I-4", "property": "phonon spectrum", "method": {"name": "harmonic phonons by finite displacements in r²SCAN+rVV10", "program": "The DFT code for the forces and phonopy 4.13 for the interpolation, with our own scripts for the force constants and sums", "known_error": "In our tests of r²SCAN on insulators without moments, the highest optical frequency at Γ, without any longitudinal shift, was typically 1.3% from the measured one (91 crystals) and the entropy at 298 K 1.2% (62), with nine in ten within about 6 and 4%, but one soft polar mode was 30% too low."}, "notes": ["The force constants are from frozen waves at 4 distinct wavevectors, on a superlattice that is at least 12 Å across.", "The LO–TO splitting is from Born charges and ε∞ found by perturbation theory with r²SCAN.", "The optical frequencies at Γ are without the shift of the longitudinal modes.", "The sums over the modes are given whether or not the crystal survives to each temperature, and leave out anharmonicity and thermal expansion.", "An instability between the calculated wavevectors could be missed, as could a weak one to a uniform strain.", "The Debye temperature is that of a Debye spectrum with the same mean frequency, and can lie far from the usual one, which rests on the sound waves.", "The dispersion's lines are in the reciprocal axes of the conventional cell, and run from Γ up to the wave that doubles the primitive cell. A point with * is interpolated, which is least sure for the lowest branches, and can make a real mode imaginary. At ζ = 0 the longitudinal modes have their shift for that direction.", "Wavevectors q are in the reciprocal axes of the conventional cell.", "The values leave out spin–orbit coupling.", "The remaining notes are on the crystal's structure and ground state.", "The ground state's two gaps alone don't show whether spin–orbit coupling has inverted the bands.", "r²SCAN+rVV10 puts Cu's and Ag's filled d levels too high, so such a compound's gap is typically 0.6 to 1.1 eV too narrow, and can close.", "With spin–orbit coupling a gap in r²SCAN+rVV10 is usually too narrow, unless the bands are inverted, so it needn't be nearer the real one than the gap without."], "structure": {"cell": {"a": 6.319, "c": 12.005}, "sites": [["Ag", "2a", 0, 0, 0], ["Ag", "2c", 0, 0.5, 0.25], ["Zn", "2b", 0, 0, 0.5], ["Ge", "2d", 0, 0.5, 0.75], ["Te", "8g", 0.2305, 0.2534, 0.6242]], "relaxed_in": "r²SCAN+rVV10", "starting_structure": "a calculated one, made by putting other elements into a structure from the Materials Project or the Crystallography Open Database and relaxing it with the learned potential PET-OMat"}, "values": {"has_imaginary_modes": false, "highest_frequency_cm-1": 224, "optical_frequencies_at_gamma_cm-1": [24, 24, 49, 58, 64, 64, 114, 114, 124, 127, 128, 133, 140, 140, 141, 179, 180, 180, 215, 215, 218], "highest_longitudinal_frequency_at_gamma_cm-1": 223, "frequencies_at_zone_boundary_cm-1": {"q = (0, 0, 1)": [25, 25, 36, 36, 36, 46, 50, 50, 83, 88, 117, 117, 128, 137, 138, 138, 140, 141, 180, 181, 181, 223, 223, 224], "q = (1/2, 1/2, 0)": [26, 28, 32, 32, 36, 40, 57, 58, 94, 101, 110, 114, 127, 133, 134, 137, 145, 146, 177, 180, 182, 218, 221, 223], "q = (1/2, 0, 1/2)": [28, 31, 37, 41, 47, 55, 60, 62, 84, 89, 107, 108, 125, 131, 138, 139, 143, 146, 174, 183, 185, 214, 219, 223]}, "dispersion_cm-1": {"(ζ, 0, 0)": {"ζ = 0": [0, 0, 0, 24, 24, 49, 58, 64, 64, 114, 115, 124, 127, 128, 133, 140, 141, 141, 179, 180, 184, 215, 218, 221], "ζ = 1/4*": [20, 24, 29, 32, 41, 49, 58, 63, 64, 106, 108, 122, 125, 132, 135, 139, 142, 143, 176, 182, 185, 215, 217, 222], "ζ = 1/2*": [31, 33, 35, 39, 49, 56, 56, 63, 80, 96, 102, 112, 123, 131, 138, 139, 143, 146, 174, 183, 185, 214, 219, 223], "ζ = 3/4*": [29, 33, 36, 38, 44, 48, 52, 57, 87, 91, 107, 113, 127, 131, 136, 140, 143, 146, 177, 182, 183, 219, 222, 223], "ζ = 1": [25, 25, 36, 36, 36, 46, 50, 50, 83, 88, 117, 117, 128, 137, 138, 138, 140, 141, 180, 181, 181, 223, 223, 224]}, "(ζ, ζ, 0)": {"ζ = 0": [0, 0, 0, 24, 24, 49, 58, 64, 64, 114, 115, 124, 127, 128, 133, 140, 141, 141, 179, 180, 184, 215, 218, 221], "ζ = 1/8*": [14, 16, 26, 29, 31, 48, 58, 63, 64, 109, 112, 125, 126, 130, 133, 140, 141, 142, 178, 180, 184, 216, 217, 221], "ζ = 1/4*": [23, 27, 32, 33, 45, 54, 59, 60, 64, 103, 108, 121, 126, 131, 135, 140, 142, 143, 177, 181, 184, 216, 219, 220], "ζ = 3/8*": [27, 31, 32, 34, 42, 45, 54, 61, 82, 103, 109, 115, 126, 132, 136, 139, 143, 146, 177, 181, 182, 218, 219, 222], "ζ = 1/2": [26, 28, 32, 32, 36, 40, 57, 58, 94, 101, 110, 114, 127, 133, 134, 137, 145, 146, 177, 180, 182, 218, 221, 223]}, "(0, 0, ζ)": {"ζ = 0": [0, 0, 0, 24, 24, 49, 58, 64, 64, 114, 114, 124, 127, 128, 137, 140, 140, 141, 180, 180, 183, 215, 215, 223], "ζ = 1/4*": [10, 10, 22, 25, 25, 47, 57, 62, 62, 114, 114, 123, 125, 129, 137, 140, 140, 142, 180, 180, 183, 216, 216, 223], "ζ = 1/2*": [18, 18, 28, 28, 39, 46, 56, 58, 58, 114, 116, 116, 126, 133, 137, 139, 139, 143, 180, 180, 182, 219, 219, 224], "ζ = 3/4*": [24, 24, 33, 33, 38, 47, 53, 53, 68, 101, 117, 117, 127, 136, 138, 139, 139, 143, 181, 181, 181, 222, 222, 224], "ζ = 1": [25, 25, 36, 36, 36, 46, 50, 50, 83, 88, 117, 117, 128, 137, 138, 138, 140, 141, 180, 181, 181, 223, 223, 224]}}, "density_of_states": {"bin_width_cm-1": 20, "percent_of_modes": [1, 17, 14, 4, 4, 11, 17, 9, 4, 8, 7, 6]}, "mean_frequency_cm-1": 115, "mean_frequency_by_element_cm-1": {"Ag": 81, "Zn": 137, "Ge": 177, "Te": 111}, "debye_temperature_of_the_mean_frequency_K": 220, "widest_gap_cm-1": 29, "branch_groups": [{"branches": 18, "range_cm-1": [0, 148], "kinetic_energy_percent": {"Te": 55, "Ag": 33}}, {"branches": 3, "range_cm-1": [174, 185], "kinetic_energy_percent": {"Zn": 58, "Te": 40}}, {"branches": 3, "range_cm-1": [214, 224], "kinetic_energy_percent": {"Ge": 72, "Te": 27}}], "zero_point_energy_meV_per_atom": 21.3, "vibrational_free_energy_meV_per_atom": {"50 K": 19, "100 K": 11, "200 K": -18, "298 K": -60, "600 K": -230, "1000 K": -517}, "vibrational_entropy_J_per_K_mol_atoms": {"50 K": 9.5, "100 K": 20.6, "200 K": 35.6, "298 K": 45.1, "600 K": 62.2, "1000 K": 74.9}, "isochoric_heat_capacity_J_per_K_mol_atoms": {"50 K": 12.2, "100 K": 19.4, "200 K": 23.2, "298 K": 24.1, "600 K": 24.7, "1000 K": 24.9}, "isochoric_specific_heat_at_298_K_J_per_g_K": 0.224, "mean_on_site_force_constant_N_per_m": {"Ag": 54, "Zn": 85, "Ge": 155, "Te": 116}, "rms_displacement_along_one_axis_at_298_K_Å": {"Ag": 0.176, "Zn": 0.145, "Ge": 0.115, "Te": 0.131}, "rms_displacement_along_one_axis_at_0_K_Å": {"Ag": 0.053, "Zn": 0.052, "Ge": 0.044, "Te": 0.042}, "rms_displacement_by_axis_at_298_K_Å": {"Ag": {"c": 0.176, "perpendicular to c": 0.177}, "Zn": {"c": 0.141, "perpendicular to c": 0.147}, "Ge": {"c": 0.113, "perpendicular to c": 0.116}, "Te": {"c": 0.137, "perpendicular to c": 0.127}}}, "ground_state": {"method": "r²SCAN+rVV10", "program": "dft", "energy_above_hull_meV_per_atom": 0, "magnetic_order": "none"}, "notes_on_the_results": {"notes": ["The zone's boundary is listed only where a wave doubles the cell. The softest mode there has 56% of its kinetic energy on Ag and 44% on Te. Ag moves furthest."]}, "run_times": {"this_property": ["r²SCAN+rVV10 single point (8 atoms, 256 k-points): 31 s on 4 vCPUs (AMD EPYC).", "r²SCAN+rVV10 single point, 58 runs: from 18 s (8 atoms, 256 k-points) to 77 s (16 atoms, 128 k-points) on 16 vCPUs (AMD EPYC), summing to 41 min.", "r²SCAN DFPT permittivity and Born charges with their ground state (8 atoms, 147 k-points, further k-points of its own for the field's response): 3.0 min on 4 vCPUs (Intel Xeon 6975P-C).", "phonopy, phonon spectrum and thermal properties from given force constants (8 atoms): 2 s on 4 vCPUs (AMD EPYC).", "phonopy, phonon density of states from given force constants (8 atoms): 2 s on 4 vCPUs (AMD EPYC).", "phonopy, phonon dispersion from given force constants (8 atoms): 1 s on 4 vCPUs (AMD EPYC).", "Together these used 11 vCPU-hours."]}}